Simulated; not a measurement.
{"formula": "Y5Zn4Al", "space_group": "P4/mmm", "property": "Bader charges", "method": {"name": "r²SCAN, with Bader's analysis of the density", "program": "our DFT code", "known_error": "In our tests on over 100 crystals, our DFT code's and VASP's mean charges of an element differed by 0.01 e in the median, and by about 0.3 e at most, in perchlorates, where our DFT code's match a calculation with all the electrons."}, "notes": ["Sites are numbered by element in the order of the structure's list, and are given only where an element's atoms differ by 0.05 e or more.", "A Bader charge is not an oxidation state: in a salt it's usually smaller, and in an alloy it also counts how the atoms share the space.", "Our own script averages the atoms' charges, and gives any maximum of the density on a bond between two like atoms of a non-metal or metalloid to those atoms.", "Electrons between the atoms, as in an electride, count as an atom's unless the density has a maximum there."], "structure": {"cell": {"a": 3.565, "c": 17.959}, "sites": [["Y", "1a", 0, 0, 0], ["Y", "2g", 0, 0, 0.1985], ["Y", "2g", 0, 0, 0.3963], ["Zn", "2h", 0.5, 0.5, 0.0998], ["Zn", "2h", 0.5, 0.5, 0.2973], ["Al", "1d", 0.5, 0.5, 0.5]], "relaxed_in": "r²SCAN", "starting_structure": "a calculated one from the Alexandria database"}, "values": {"mean_charges_e": {"Y": 1.46, "Zn": -1.46, "Al": -1.46}, "charges_of_unlike_sites_e": {"Y1": 1.49, "Y2": 1.48, "Y3": 1.42, "Zn1": -1.5, "Zn2": -1.42}, "mean_basin_volumes_Å3": {"Y": 17.6, "Zn": 27.5, "Al": 30.2}}, "ground_state": {"method": "r²SCAN", "program": "our DFT code", "energy_above_hull_meV_per_atom": 2, "magnetic_order": "none"}, "run_times": {"this_property": ["Our DFT code, r²SCAN single point with Bader charges (10 atoms, 392 k-points): 25 s on 4 vCPUs (AMD EPYC)."]}}